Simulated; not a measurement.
{"formula": "HgCd2SeS2", "space_group": "Cmc2_1", "property": "point defect", "of": {"defect": "F on S's site"}, "method": {"name": "HSE06 supercell at one k-point, with the atoms held where r²SCAN+rVV10 left them after a search in PBEsol, and corrected for its size", "program": "VASP 6.6.1, with our DFT code for the band gap and the permittivities, and pydefect 0.10.1 for the correction"}, "notes": ["Charges from +1 to −1 were calculated, in a supercell of 48 atoms whose images lie 10.0 Å apart. There, at one mean-value k-point, away from Γ, VASP relaxed twelve defect structures with PBEsol, and then, with r²SCAN+rVV10, the best at each charge that the defect held. A relaxation stops, often at its first step in the second functional, once it is predicted to gain under 4 meV more in the first or 8 meV in the second, and that gain is counted. One that runs out of steps may have up to 50 meV left. The size correction (after Kumagai and Oba) uses a static permittivity of 11.2 to 13.3 by axis.", "Only the nearest neighbours are listed, so longer bonds may be left out.", "A shallow level's depth isn't the hybrid's own, since the model takes its mass and permittivity from the study in r²SCAN.", "The remaining notes are on the crystal's structure and ground state.", "Without spin–orbit coupling, a narrow gap in r²SCAN+rVV10 of a compound of Sb, Te, Hg or Tl can be too wide as well as too narrow."], "structure": {"cell": {"a": 12.623, "b": 7.278, "c": 6.87}, "sites": [["Hg", "4a", 0, 0.1774, 0], ["Cd", "8b", 0.1722, 0.3383, 0.4831], ["Se", "4a", 0, 0.1718, 0.6115], ["S", "8b", 0.1696, 0.3363, 0.114]], "relaxed_in": "r²SCAN+rVV10", "starting_structure": "a calculated one from the Alexandria database"}, "values": {"host_band_gap_eV": 1.39, "stable_charges": [1, 0], "transition_levels": [{"charges": "+1/0", "above_valence_band_eV": 1.38, "below_conduction_band_eV": 0.01, "kind": "shallow donor"}]}, "ground_state": {"method": "r²SCAN+rVV10", "program": "our DFT code", "energy_above_hull_meV_per_atom": 29, "magnetic_order": "none"}, "notes_on_the_results": {"notes": ["VASP then ran HSE06 on three of the defect's structures and on the perfect cell, with the atoms held. Those are the states that were stable in r²SCAN or might become so, and the hybrid hasn't tested any other charge. The valence-band top is the perfect cell's highest level, moved by r²SCAN's step from its k-point to the true top, and the gap of 1.4 eV is HSE06's by our DFT code. These values leave out spin–orbit coupling, which narrows the ground state's gap by 0.03 eV.", "As the Fermi level rises through the gap, the defect's charge goes from +1 to 0. (+1/0) is shallow: no deeper state of its electron was found, and a hydrogen-like model with a calculated band mass of 0.11 free-electron masses binds it by roughly 0.011 eV. No negative state was found to be stable in the gap (though the crossing (+1/−1) lies only 0.19 eV inside the conduction band).", "Counting from the valence-band top, the study from r²SCAN+rVV10's energies, in the same gap, has (+1/−1) at 1.27 eV.", "At a charge of +1, it has 3 Cd at 2.32 to 2.36 Å, where S had 3 Cd at 2.53 Å and 1 Hg at 2.56 Å (of which 1 Hg is now 3.70 Å away), and lies 0.5 Å off the site."], "on_the_method": {"known_error": "Twenty donors' levels were 0.13 eV from measured ones on average, but the eight deeper than 0.1 eV were 0.3 off and the worst 1.2."}}, "run_times": {"this_property": ["Our DFT code, r²SCAN single point, 2 runs (12 atoms): 14 s (36 k-points) and 27 s (120 k-points) on 4 vCPUs (AMD EPYC).", "Our DFT code, r²SCAN single point with band energies (12 atoms, 72 k-points, bands at 84 k-points): 18 s on 16 vCPUs (AMD EPYC).", "Our DFT code, r²SCAN single point with band energies (12 atoms, 72 k-points, bands at 4 k-points): 24 s on 4 vCPUs (AMD EPYC).", "Our DFT code, HSE06 single point (12 atoms, 60 k-points): 1.8 min on 16 vCPUs (AMD EPYC).", "Our DFT code, r²SCAN single point with band energies (12 atoms, 64 k-points, bands at 4 k-points): 17 s on 4 vCPUs (AMD EPYC).", "Our DFT code, r²SCAN DFPT Γ-point phonons, permittivity and Born charges with their ground state (12 atoms, 72 k-points, further k-points of its own for the field's response): 1.8 min on 16 vCPUs (AMD EPYC).", "pydefect, finite-size charge corrections, 13 runs: 2 s each on 4 vCPUs, summing to 26 s.", "Its runs, timed or not, include those on the perfect crystal, and the semilocal search for the defect's structures."]}}